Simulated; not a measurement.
{"defect": "interstitial O", "place": "0.5 Å into the amorphous Al₂O₃ from interface 2, the C face, (000-1), of 4H-SiC under Al₂O₃", "stack": "Al₂O₃ on 4H-SiC(0001)", "series": ["interstitial O in a stack of Al₂O₃ on 4H-SiC(0001), by its depth at interface 2, the C face, (000-1), of 4H-SiC under Al₂O₃"], "model": "The clean cell has 285 atoms and is 11.1 × 11.1 Å in the plane. It repeats 12 Å of 4H-SiC and 12 Å of amorphous Al₂O₃, with no vacuum. The cell is a periodic stack of 12 Å of 4H-SiC(0001), at its own r²SCAN lattice in the plane, and 12 Å of amorphous Al₂O₃, of about 3.1 g/cm³. The channel's two faces have 13 Si–O, 7 C–Al, 6 C–O, 2 C–H and 2 Si–H bonds. The film has just enough oxygen to close every shell. The learned potentials NEP89 and PET-MAD melted the film and cooled it over about 90 ps, with restraints that kept the faces' chosen bonds, the layers and a small dipole, and kept it from crystallising. It was chosen from several such quenches for a clean gap and a weak field in the channel, in r²SCAN. r²SCAN made and undid 12 defects in it, to let it settle, and relaxed its atoms and its period. A real interface has many local structures, and this is only one model. The disorder of so small a cell leaves a built-in field of about 0.9 V/nm in the film, in HSE06, which shifts its levels with depth.", "method": "Plane-wave PAW DFT in our DFT code, with waves that fade out about a cutoff of 510 eV and end at 561, the one k-point (¼, ¼, ¼) and 0.01 eV of Gaussian smearing. The meta-GGA r²SCAN and the screened hybrid HSE06 each relaxed all the atoms, at a fixed lattice. The learned potential PET-MAD, which knows no charge, relaxed 78 starts near this site and proposed 24 forms. Rough neutral single points, and then the relaxed states' orbitals, suggested which charges could be stable with the Fermi level between about -1.6 and 3.4 eV on HSE06's scale below. No charge past ±4 was tried, nor past ±2 in a cell that differs from the clean one only by an O atom or an added H. r²SCAN relaxed the likeliest forms, and some that were built by rule, with the charge +1, 0, −1 or −2. In each charge that it held, it also relaxed any new form among the lowest two that another learned potential found from those forms and 32 or more distortions. That search had two rounds, whose starts and forms are counted together, repeats included. The second had more and other distortions, and handed up to twice as many forms to r²SCAN. HSE06 relaxed the lowest of them and further starts, with the charge +1, 0, −1 or −2. Each charge's lowest state was then solved again, in every functional, with a free spin and a search for lower electronic states. A charge counts only if it stays at the defect. Its periodic images are removed by this study's own solution of Komsa and Pasquarello's model, with a Gaussian charge and a fitted dipole between layers of calculated permittivity, lined up at the far atoms. As a check, HSE06 relaxed each state again in a cell of twice the area, without that search. A layer's band edges are calculated apart, in the same functional on a k-mesh, and lined up by the potential at its inner atoms. They are the bulk material's, and lack a thin layer's confinement, though a monolayer's are those of the lone sheet. A crystal's have r²SCAN's shift from spin–orbit coupling, which nothing else has, and a glass's lie in the tails of its bands. No energy has vibrations or temperature.", "known_errors": "Against 10 measured levels of dangling bonds at Si and SiC under SiO₂, HSE06 was 0.58 eV off on average (28% of the gap). That failed our check, as it did no better between like cases than predicting no change. On Si its +1/0 levels were on average 0.31 eV too low (28%), and its 0/−1 levels 0.13 eV too high (12%). On SiC those of a C adatom over a second-layer C, which may not be the measured centre, were 2.01 eV too high (62%). On the hollow site, which was tried afterwards, its +1/0 level was 0.43 eV too low (13%), and its 0/−1 level 0.92 eV too high (28%). Against 46 measured levels of main-group defects in bulk crystals, placed in the middle of such stacks' channels, HSE06 gave a value for 43, and was 0.13 eV off on average (7% of the gap). That missed our marks, but beat predicting no change between like cases. Against 24 measured levels of transition metals placed likewise, HSE06 was 0.18 eV off on average (13% of the gap). That passed our check. Against 9 measured levels in insulators, which are less surely assigned, HSE06 gave a value for 7, and was 0.54 eV off on average (8% of the insulator's calculated gap), mostly too low. That missed our marks, but beat predicting no change between like cases. Against 36 measured valence offsets at insulators, HSE06 was 0.73 eV off on average (36% of their size), mostly too low. That missed our marks, but beat predicting no change between like cases. HSE06's isotropic hyperfine couplings were a median of 22% from 9 measured ones. That missed our marks, but beat predicting no change between like cases. This stack's HSE06 barrier for holes from 4H-SiC into amorphous Al₂O₃, at its (0001) face, is 0.25 eV (14%) under one laboratory's measurement. This stack's HSE06 barrier for electrons from 4H-SiC into amorphous Al₂O₃, at its (0001) face, is 0.89 eV (57%) under one laboratory's measurement. A 4×4 k-mesh moved r²SCAN's formation energies of seven defects by up to 0.03 eV (about 1%) in a stack on Si that is 12 Å wide, and a Si vacancy's by 0.18 eV (about 5%) in one of 11 Å. The search for forms had one round unless the method says two, and it can miss a lower one, above all in a glass. After one round, a harder search put some charge over 0.1 eV lower in r²SCAN in 18 of 70 random defects, by 0.55 eV on average (19% of those formation energies) and up to 1.3. After two, a third round did so in 8 of 50 others, by 0.47 eV on average (23% of those formation energies) and up to 1.0. A state with fewer than two unpaired electrons had our DFT code's light search for lower electronic states, and its standard one lowered none of 180 such states. In 139 defects, VASP's r²SCAN levels on the same structures differed by 0.02 eV on average (0.8% of the first layer's HSE06 gap).", "notes": ["In HSE06 these atoms have left their sites in the clean stack, by up to 1.8 Å: in charge 0, O178; in charge −2, O282. The energies and levels of such a charge include that rearrangement.", "In HSE06's charge 0 and −2 the added atom has displaced one of the stack's own, which leaves O178 or O282 as the interstitial. ", "A cell of twice the area moves HSE06's energy of charge 0 by +0.19 eV, so the values aren't converged to better than that.", "The defect may have further levels in its own layer's wider gap, since a charge whose orbital lies in the bands of 4H-SiC can't be kept on it here.", "In charge −2 it lies 4.6 Å into the amorphous Al₂O₃ from interface 2, the C face, (000-1), of 4H-SiC under Al₂O₃."], "conventions": "Edges, levels and orbitals count from each functional's own valence edge of 4H-SiC, where that layer comes nearest to the defect. A formation energy has the Fermi level there, and exchanges atoms with O₂ molecules. Atoms keep their numbers in the clean stack. The near atoms' places count from the defect's centre, with z across the layers. Each is at its periodic image nearest that, so a bond may cross the cell's edge. An IAO charge is an atom's charge in our DFT code's intrinsic atomic orbitals. A distortion includes any shift of whole layers against each other, which so small a cell can exaggerate.", "band_edges_eV": {"HSE06": {"4H-SiC": {"valence": 0.0, "conduction": 3.13}, "amorphous Al₂O₃": {"valence": -2.23, "conduction": 3.2}}, "HISS": {"4H-SiC": {"valence": 0.0, "conduction": 3.67}, "amorphous Al₂O₃": {"valence": -2.56, "conduction": 3.95}}, "TASK": {"4H-SiC": {"valence": 0.0, "conduction": 2.96}, "amorphous Al₂O₃": {"valence": -2.04, "conduction": 4.08}}, "r²SCAN": {"4H-SiC": {"valence": 0.0, "conduction": 2.6}, "amorphous Al₂O₃": {"valence": -1.81}}, "G₀W₀ from HSE06, in the bulk crystal, on HSE06's scale, with no like correction to the defect's levels": {"known_error": "G₀W₀'s edges aren't shown to be better than the hybrids'. It has no vertex terms or vibrations, its gap of Si is 1.41 eV, or 26% over the 1.12 measured at room temperature, and a start from r²SCAN made seven crystals' gaps 6 to 15% narrower.", "4H-SiC": {"valence": -0.68, "conduction": 3.01}}}, "lowest held charges as the Fermi level rises through the gap of 4H-SiC": {"HSE06": ["0", "−2"], "HISS": ["0", "−2"], "TASK": ["0", "−2"], "r²SCAN": ["0", "−2"]}, "charge_transition_levels": [{"charges": "0/−2", "eV": {"HSE06": 1.23, "HISS": 1.62, "TASK": 0.51, "r²SCAN": 0.7}, "against 4H-SiC": {"in the gap": ["HSE06", "HISS", "TASK", "r²SCAN"]}, "in_HSE06": {"both_charges_can_be_the_lowest": true, "mass_weighted_distortion_angstrom_root_u": 17.7, "note": "The two charges differ in their bonds, so the distortion and any relaxation energy include that rebonding, which may have a barrier.", "from the edges of 4H-SiC, eV": {"over_valence": 1.23, "under_conduction": 1.91}, "from the edges of amorphous Al₂O₃, eV": {"over_valence": 3.46, "under_conduction": 1.98}, "eV in a cell of twice the area": 1.1}}], "charge_states": [{"charge": "0", "in_HSE06": {"net_spin_moment_mu_B": 0, "atoms": [{"atom": "O286", "bonds_angstrom": {"Al207": 1.807, "Al251": 1.87, "Al263": 1.923}, "bond_angles_degrees": [80.7, 97.8, 143.1], "iao_charge": -0.92}, {"atom": "C4", "bonds_angstrom": {"O178": 1.482, "Si19": 1.876, "Si20": 1.879, "Si29": 1.925}, "bond_angles_degrees": [103.4, 105.0, 108.1, 108.9, 112.5, 118.9], "iao_charge": -0.58, "iao_charge_in_the_clean_stack": -1.09}, {"atom": "Al249", "bonds_angstrom": {"O178": 1.741, "O256": 1.748, "O227": 1.786, "O173": 1.811}, "bond_angles_degrees": [83.6, 104.3, 104.6, 107.5, 120.6, 136.7], "iao_charge": 1.31, "iao_charge_in_the_clean_stack": 1.18}, {"atom": "O178", "bonds_angstrom": {"C4": 1.482, "Al249": 1.741, "Al207": 1.975}, "bond_angles_degrees": [111.9, 118.3, 129.1], "iao_charge": -0.62, "iao_charge_in_the_clean_stack": -0.9}, {"atom": "Al183", "bonds_angstrom": {"O252": 1.76, "O212": 1.776, "O276": 1.797, "O282": 1.803}, "bond_angles_degrees": [83.6, 88.6, 93.7, 116.1, 138.9, 145.6], "iao_charge": 1.37, "iao_charge_in_the_clean_stack": 1.34}, {"atom": "Al263", "bonds_angstrom": {"O174": 1.801, "O171": 1.818, "O166": 1.854, "O167": 1.879, "O286": 1.923}, "iao_charge": 1.33, "iao_charge_in_the_clean_stack": 1.36}, {"atom": "O283", "bonds_angstrom": {"Al214": 1.715, "Al188": 1.768}, "bond_angles_degrees": [168.0], "iao_charge": -0.95, "iao_charge_in_the_clean_stack": -0.87}], "new_bonds_angstrom": {"C4–O178": 1.48, "O166–Al263": 1.85, "O170–Al244": 2.18, "Al176–O282": 2.11, "Al207–O286": 1.81, "Al251–O286": 1.87, "Al263–O286": 1.92}, "broken_bonds_angstrom": {"C4–Al249": 2.67, "O178–Al183": 3.82, "Al263–O283": 3.48}, "largest_move_of_a_host_atom_angstrom": {"within 5 Å": 1.77, "beyond": 0.31}, "included_correction_for_periodic_images_eV": 0.0, "near_atoms_angstrom": {"O286": [0.0, 0.0, 0.0], "Al207": [1.11, -1.09, 0.92], "Al251": [-1.75, 0.67, -0.04], "Al263": [0.25, 1.58, 1.06], "O174": [-0.76, 2.23, -0.28], "O171": [1.33, 0.44, 1.98], "O166": [-1.39, 1.13, 1.8], "O227": [-2.38, -1.05, -0.4], "O178": [-0.46, -1.81, 1.87], "O237": [2.76, -0.47, 0.1], "O212": [1.45, -1.05], "O282": [1.05, -2.66, -0.2], "Al249": [-1.91, -2.12, 0.95], "Al183": [0.33, -2.37, -1.83], "Al222": [2.77, -0.1, -1.6], "O250": [0.03, 1.44, -2.9], "O252": [-0.92, -1.53, -2.74], "O167": [0.81, 3.23, 1.77], "C4": [-0.69, -1.95, 3.32], "O173": [-3.28, -1.31, 1.8], "Si20": [-0.32, -0.23, 3.99], "O256": [-1.62, -3.68, 0.2], "O276": [0.29, -4.17, -1.9], "O283": [2.91, 3.61, 0.08], "Al188": [4.05, 2.71, -0.92], "Si19": [0.55, -3.22, 3.9], "Al214": [2.09, 4.61, 1.21], "Si29": [-2.43, -2.49, 3.94]}}, "change of HSE06's formation energy in a cell of twice the area, eV": 0.19, "higher_forms_without_the_electronic_search": {"r²SCAN": [{"eV_higher": 0.21, "net_spin_moment_mu_B": 0, "new_bonds_angstrom": {"C4–O178": 1.47, "O170–Al244": 2.05, "Al176–O282": 2.07, "Al183–O286": 1.99, "Al207–O286": 1.84, "Al249–O286": 2.01, "Al251–O286": 2.03}, "broken_bonds_angstrom": {"C4–Al249": 2.79, "O178–Al183": 3.55}}, {"eV_higher": 1.19, "net_spin_moment_mu_B": 0, "new_bonds_angstrom": {"C4–O178": 1.47, "O170–Al244": 2.0, "Al176–O282": 1.91, "Al183–O240": 1.78, "Al183–O256": 1.89, "Al207–O286": 1.83, "Al249–O286": 1.84, "Al251–O286": 1.77}, "broken_bonds_angstrom": {"C4–Al249": 2.82, "O159–Al221": 2.49, "O178–Al183": 4.01, "Al183–O212": 3.22, "Al183–O282": 2.85, "O227–Al251": 2.56, "O240–Al255": 2.66}}]}}, {"charge": "−2", "formation_energy_eV": {"HSE06": 0.23, "HISS": 0.66, "r²SCAN": -0.85}, "in_HSE06": {"net_spin_moment_mu_B": 0, "atoms": [{"atom": "O286", "bonds_angstrom": {"Al183": 1.861, "Al207": 1.875, "Al176": 2.017, "Al270": 2.019}, "bond_angles_degrees": [90.4, 91.4, 95.6, 110.7, 113.4, 142.9], "iao_charge": -0.86}, {"atom": "O159", "bonds_angstrom": {"Si144": 1.627, "Al197": 1.813}, "bond_angles_degrees": [125.1], "iao_charge": -0.89, "iao_charge_in_the_clean_stack": -0.86}, {"atom": "Al221", "bonds_angstrom": {"O154": 1.835, "O223": 1.853, "O238": 1.973, "O199": 1.981, "O155": 1.991}, "iao_charge": 1.29, "iao_charge_in_the_clean_stack": 1.28}, {"atom": "O178", "bonds_angstrom": {"Al207": 1.739, "Al249": 1.814, "Al251": 1.851}, "bond_angles_degrees": [96.5, 115.8, 147.8], "iao_charge": -0.91, "iao_charge_in_the_clean_stack": -0.9}, {"atom": "Al183", "bonds_angstrom": {"O282": 1.796, "O286": 1.861, "O252": 1.863, "O212": 1.884, "O276": 1.892}, "iao_charge": 1.31, "iao_charge_in_the_clean_stack": 1.34}, {"atom": "Al207", "bonds_angstrom": {"O178": 1.739, "O170": 1.777, "O237": 1.855, "O286": 1.875, "O171": 2.019}, "iao_charge": 1.29, "iao_charge_in_the_clean_stack": 1.28}, {"atom": "O282", "bonds_angstrom": {"Al183": 1.796, "Al270": 1.821, "Al254": 1.867}, "bond_angles_degrees": [99.3, 99.7, 157.5], "iao_charge": -0.92, "iao_charge_in_the_clean_stack": -0.93}], "new_bonds_angstrom": {"O170–Al244": 2.11, "Al176–O286": 2.02, "O178–Al251": 1.85, "Al183–O286": 1.86, "Al207–O286": 1.87, "Al254–O282": 1.87, "Al270–O286": 2.02}, "broken_bonds_angstrom": {"O159–Al221": 2.52, "O178–Al183": 3.26, "Al207–O282": 3.69}, "largest_move_of_a_host_atom_angstrom": {"within 5 Å": 1.71, "beyond": 0.47}, "included_correction_for_periodic_images_eV": 0.44, "near_atoms_angstrom": {"O178": [-0.38, -0.67, 0.66], "Al251": [-1.65, 0.61, 0.24], "Al207": [1.3, -1.1, 0.77], "O174": [-0.3, 1.96, -0.25], "O212": [1.17, -0.67, -1.91], "O171": [1.47, 0.63, 1.78], "Al263": [1.18, 2.1, 0.8], "O227": [-2.41, -1.05, -0.42], "Al249": [-1.56, -1.97, 1.15], "O237": [2.86, -0.42, 0.03], "O166": [-1.86, 1.26, 1.84], "O286": [1.03, -2.74, -0.11], "Al183": [0.57, -2.46, -1.89], "Al222": [2.79, -0.14, -1.7], "O250": [-0.03, 1.51, -2.97], "O252": [-0.87, -1.66, -2.76], "O170": [2.28, -1.98, 1.96], "O282": [2.26, -2.94, -2.29], "Al176": [0.1, -4.52, 0.05], "Al270": [2.75, -3.63, -0.68], "O276": [0.12, -4.3, -1.79], "Al254": [3.93, -2.85, -3.12], "O238": [1.23, -0.52, -6.75], "O223": [-1.05, -1.83, -6.56], "O199": [1.35, -3.58, -6.63], "Al221": [0.45, -2.11, -7.61], "Al197": [2.85, 0.39, -7.86], "O155": [-0.56, -0.81, -8.73], "O159": [2.45, -1.12, -8.77], "O154": [0.32, -3.54, -8.76], "Si144": [2.46, -1.27, -10.4]}}, "change of HSE06's formation energy in a cell of twice the area, eV": -0.06, "higher_forms_without_the_electronic_search": {"r²SCAN": [{"eV_higher": 0.83, "net_spin_moment_mu_B": 0, "new_bonds_angstrom": {"O166–Al263": 1.88, "Al176–O178": 1.94, "Al207–O286": 1.84, "Al251–O286": 1.91, "O256–Al261": 2.24, "Al263–O286": 1.86}, "broken_bonds_angstrom": {"Al263–O283": 3.44}}, {"eV_higher": 1.19, "net_spin_moment_mu_B": 0, "new_bonds_angstrom": {"Al188–O237": 2.03, "Al207–O286": 1.83, "Al222–O282": 2.09, "Al222–O286": 1.89, "Al263–O286": 1.8}, "broken_bonds_angstrom": {"Al207–O237": 2.95}}, {"eV_higher": 1.3, "net_spin_moment_mu_B": 0, "new_bonds_angstrom": {"Al176–O178": 1.86, "Al183–O286": 1.97, "Al188–O237": 2.08, "Al207–O286": 1.81, "Al222–O282": 2.01, "Al251–O286": 1.85, "O256–Al261": 2.04}, "broken_bonds_angstrom": {"Al207–O237": 3.07}}, {"eV_higher": 1.48, "net_spin_moment_mu_B": 0, "new_bonds_angstrom": {"O184–Al210": 2.11, "Al186–O272": 2.01, "Al210–O286": 1.87, "Al231–O239": 1.86, "Al251–O286": 1.83, "Al255–O286": 1.89}, "broken_bonds_angstrom": {"O239–Al255": 3.05, "Al255–O272": 2.58}}]}}], "to_add_to_HSE06's_formation_energies_eV": {"with O from amorphous Al₂O₃ that is in equilibrium with the element Al": 5.0}, "charges_tried_and_not_held": {"HSE06": {"+1": "a hole lay in the stack's own filled states, wholly or in part", "−1": "a hole lay in the stack's own filled states, wholly or in part"}, "r²SCAN": {"+1": "a hole lay in the stack's own filled states, wholly or in part", "−1": "a hole lay in the stack's own filled states, wholly or in part"}}, "agreement_of_the_functionals": {"formation_energies_of_one_sign": "1 of 2"}, "run_times": ["r²SCAN relaxation in our DFT code, 17 runs (285 to 286 atoms): 49 to 484 s each on 16 vCPUs (AMD EPYC, Intel Xeon, Intel Xeon 6975P-C).", "search of the defect's forms with the learned potential PET-MAD, 2 runs (286 atoms): 633 to 704 s each on 16 vCPUs (AMD EPYC).", "r²SCAN single point with a search for lower states in our DFT code, 4 runs (285 to 286 atoms): 80 to 250 s each on 16 vCPUs (AMD EPYC, AMD EPYC 9755, Intel Xeon).", "r²SCAN rough single points on the proposed forms in our DFT code, 4 runs (286 atoms): 68 to 97 s each on 16 vCPUs (AMD EPYC).", "relaxations with a learned potential, and not DFT, 4 runs (286 atoms): 10 to 19 s each on one shared H100.", "HSE06 relaxation in our DFT code, 5 runs (285 to 286 atoms): 221 to 1,542 s each on 16 vCPUs (AMD EPYC, Intel Xeon).", "HSE06 single point with a search for lower states in our DFT code (285 atoms): 33 s on one H200.", "HSE06 single point with a search for lower states in our DFT code, 2 runs (286 atoms): 31 to 32 s each on one H100.", "HISS single point with a search for lower states in our DFT code, 2 runs (286 atoms): 47 to 57 s each on one H100.", "HISS single point with a search for lower states in our DFT code (285 atoms): 75 s on one H200.", "TASK single point with a search for lower states in our DFT code, 2 runs (286 atoms): 10 to 11 s each on one H100.", "TASK single point with a search for lower states in our DFT code (285 atoms): 85 s on 16 vCPUs (AMD EPYC).", "r²SCAN relaxation in our DFT code (285 atoms): 17 s on one H100.", "HSE06 relaxation in our DFT code, 3 runs (570 to 571 atoms): 29 to 43 s each on one H100."]}